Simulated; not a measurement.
{"material": "ZrO2, as a (101) film at -1% biaxial strain", "wanted": "its permittivity, stiffness and piezoelectric constants", "series": ["ZrO2, in a cell of 32 formula units, as a film at -1% strain: the film's plane changes", "Fluorite oxides, in a cell of 32 formula units, as a (101) film at -1% strain: the host changes", "ZrO2, in a cell of 32 formula units, as a (101) film: the strain changes"], "method": "Plane-wave PAW DFT in our DFT code, at 0 K, in a neutral periodic cell of 32 formula units, Zr32O64, with a smooth cutoff centred at 570 eV (510 in HSE06). Structures were searched with the learned potential PET-MAD, and relaxed on the forces of r²SCAN+rVV10. The film is a bulk cell with no surfaces, whose plane is held at this strain from the same composition's stress-free polar phase (positive is tensile). It can stretch and shear out of that plane. The other phases are clamped to that plane, each in the lowest of the orientations that fit it best. One that wasn't found may last in an orientation that fits less well. Values in r²SCAN, PBEsol and LDA are each relaxed again in that functional, on its own lattice. Gaps are between the last filled and the first empty level on four k-points that include Γ, after a search for lower electronic states, and HSE06's are on the r²SCAN+rVV10 structures. Optical permittivities and Born charges are by perturbation theory, on k-points that our DFT code refines. The ions' harmonic response, the stiffness and the Berry phases are by finite differences on the k-point (¼, ¼, ¼).", "definitions": "Permittivities are relative and at fixed strain, stiffnesses are at fixed field, and piezoelectric constants are the proper ones. All are those of one domain, with no part from moving walls, hopping defects or a change of phase. Axes 1, 2 and 3 are x, y and z, which lie along or near each cell's a, b and c. In the polar phase a is the long axis, and c points along the polarisation as counted from the fluorite structure. The tetragonal phase has a cell like the fluorite's, and its fourfold axis is that of its largest shift, which is usually a. d33f is along the normal of the film, with the plane across it clamped. A mean is a third of the trace. Stiffnesses are the slopes of the stress in the strained state, and C13 is that of σ3. The effective polar frequency is that at which one vibration with all the Born charges' strength would give the ions' part of the permittivity. The shifts are means along axis 3, for a field or a strain along it, and linearity is tested only there. Coordinations are Hoppe's effective ones.", "known_errors": ["Mean errors of r²SCAN+rVV10 against measurements at room temperature, with marks that were set beforehand: monoclinic and polar fluorites' static permittivity, 17% on 4 values (mark 25%); bulk yttria-stabilised zirconia's static permittivity, 21% on 4 values (mark 20%) and 44% on 1 change with doping, which misses; doped tetragonal and cubic films' static permittivity, 41% on 6 values (mark 25%), which misses; yttria-stabilised zirconia's optical permittivity, 9% on 1 value (mark 10%).", "For HfO2 and its alloys alone, the sizes were off by these amounts: static permittivity −31 to +145% (8 values).", "For ZrO2 and its alloys alone, the sizes were off by these amounts: static permittivity −11 to +27% (6 values); optical permittivity +9% (1 value).", "Laboratories differ by up to about half on these permittivities. Stiffnesses, piezoelectric constants, strained films and uncompensated vacancies weren't checked against measurements.", "Against denser k-meshes, in one or two doped cells, the semilocal permittivities, stiffnesses and e33 moved by 0.2% at most, and the shears' e by under 2%, but the one k-point splits tetragonal HfO2's two equal principal values by up to 6%.", "In 16 polar cells VASP, along our DFT code's patterns of shifts, differed on average by 2.9% in the ions' part of ε33, 3.7% in e33 and 0.6% in C33.", "In 3 doped hafnias, the standard deviation between two or three quasi-random arrangements was 0 to 2% in the monoclinic phase's mean static permittivity, 1 to 5% in the polar one's, 18 to 39% in the tetragonal one's and 7 to 43% in e33.", "In 5 doped zirconias, the standard deviation between two or three quasi-random arrangements was 0 to 1% in the monoclinic phase's mean static permittivity, 1 to 10% in the polar one's, 2 to 7% in the tetragonal one's and 3 to 32% in e33."], "phases": {"polar orthorhombic (Pca2₁)": {"mean_static_permittivity": {"r²SCAN+rVV10": 24.3, "r²SCAN": 25.0, "PBEsol": 25.5, "LDA": 23.9}, "static_permittivity_normal_to_the_film": {"r²SCAN+rVV10": 24.3, "r²SCAN": 25.0, "PBEsol": 25.2, "LDA": 23.5}, "static_permittivity_11_22_33": {"r²SCAN+rVV10": [21.1, 25.4, 26.4], "r²SCAN": [21.5, 26.4, 27.2], "PBEsol": [22.3, 27.3, 27.0], "LDA": [20.9, 25.5, 25.2]}, "mean_optical_permittivity": {"r²SCAN+rVV10": 5.07, "r²SCAN": 5.04, "PBEsol": 5.53, "LDA": 5.51}, "e33_C_per_m2": {"r²SCAN+rVV10": -1.81, "r²SCAN": -1.62, "PBEsol": -1.71, "LDA": -1.95}, "e31_C_per_m2": {"r²SCAN+rVV10": -1.54, "r²SCAN": -1.79, "PBEsol": -1.45, "LDA": -1.13}, "e32_C_per_m2": {"r²SCAN+rVV10": -2.09, "r²SCAN": -2.08, "PBEsol": -1.97, "LDA": -1.91}, "e15_C_per_m2": {"r²SCAN+rVV10": -0.24, "r²SCAN": -0.29, "PBEsol": -0.25, "LDA": -0.18}, "e24_C_per_m2": {"r²SCAN+rVV10": 0.71, "r²SCAN": 0.72, "PBEsol": 0.76, "LDA": 0.75}, "d33f_pm_per_V": {"r²SCAN+rVV10": -4.97, "r²SCAN": -5.5, "PBEsol": -4.9, "LDA": -4.27}, "C11_C22_C33_GPa": {"r²SCAN+rVV10": [401, 383, 374], "r²SCAN": [380, 384, 381], "PBEsol": [388, 371, 364], "LDA": [424, 388, 371]}, "C23_C13_C12_GPa": {"r²SCAN+rVV10": [128, 120, 164], "r²SCAN": [129, 112, 153], "PBEsol": [128, 121, 162], "LDA": [134, 137, 183]}, "C44_C55_C66_GPa": {"r²SCAN+rVV10": [91, 96, 134], "r²SCAN": [90, 89, 129], "PBEsol": [85, 90, 128], "LDA": [90, 99, 138]}, "gap_eV": {"r²SCAN+rVV10": 4.4, "r²SCAN": 4.4, "PBEsol": 3.86, "LDA": 3.89, "HSE06": 5.51}, "lattice_constants_A": {"r²SCAN+rVV10": [5.269, 5.01, 5.079], "r²SCAN": [5.284, 5.021, 5.094], "PBEsol": [5.256, 5.0, 5.067], "LDA": [5.213, 4.966, 5.026]}, "what_explains_them_in_r²SCAN+rVV10": {"angles_deg": [90.0, 88.9, 90.0], "volume_per_cation_site_A3": 33.51, "density_g_per_cm3": 6.105, "by_element": {"Zr": {"coordination": 6.8, "bond_A": 2.14, "bader_charge_e": 2.69, "mean_born_charge_e": 5.38, "shift_against_O_pm_per_MV_per_cm": 0.86, "shift_against_O_pm_per_percent_of_strain": -1.27}, "O": {"coordination": 3.4, "bond_A": 2.138, "bader_charge_e": -1.34, "mean_born_charge_e": -2.69}}, "mean_stress_in_the_plane_GPa": -3.9, "anions'_mean_polar_shift_A": 0.298, "effective_polar_frequency_per_cm": 315, "ions'_part_of_the_permittivity_33": {"linear": 21.4, "between fields of ±1 MV/cm": 21.4}, "with_the_ions_clamped": {"e33_C_per_m2": 0.66, "C33_GPa": 428}, "ions'_part_of_e33_C_per_m2": {"linear": -2.48, "between strains of ±0.5%": -2.48}}}, "tetragonal (P4₂/nmc)": {"orientation": "It has its fourfold axis at about 45° to the film's normal.", "mean_static_permittivity": {"r²SCAN+rVV10": 42.7, "r²SCAN": 48.6, "PBEsol": 45.6, "LDA": 37.2}, "static_permittivity_normal_to_the_film": {"r²SCAN+rVV10": 39.3, "r²SCAN": 44.6, "PBEsol": 41.8, "LDA": 34.3}, "static_permittivity's_principal_values": {"r²SCAN+rVV10": [18.1, 52.1, 58.0], "r²SCAN": [17.9, 60.0, 68.0], "PBEsol": [19.5, 55.6, 61.8], "LDA": [20.1, 44.0, 47.5]}, "mean_optical_permittivity": {"r²SCAN+rVV10": 5.1, "r²SCAN": 5.07, "PBEsol": 5.58, "LDA": 5.59}, "gap_eV": {"r²SCAN+rVV10": 4.63, "r²SCAN": 4.64, "PBEsol": 4.04, "LDA": 3.98, "HSE06": 5.73}, "lattice_constants_A": {"r²SCAN+rVV10": [5.096, 5.01, 5.209], "r²SCAN": [5.108, 5.021, 5.236], "PBEsol": [5.084, 5.0, 5.187], "LDA": [5.046, 4.966, 5.121]}, "share_of_Hf_and_Zr_with_eight_bonds_of_those_that_vacancies_allow": {"r²SCAN+rVV10": 1.0, "r²SCAN": 1.0, "PBEsol": 1.0, "LDA": 1.0}, "what_explains_them_in_r²SCAN+rVV10": {"angles_deg": [90.0, 89.4, 90.0], "volume_per_cation_site_A3": 33.25, "density_g_per_cm3": 6.154, "by_element": {"Zr": {"coordination": 6.7, "bond_A": 2.15, "bader_charge_e": 2.7, "mean_born_charge_e": 5.46, "shift_against_O_pm_per_MV_per_cm": 0.5}, "O": {"coordination": 3.3, "bond_A": 2.15, "bader_charge_e": -1.35, "mean_born_charge_e": -2.73}}, "mean_stress_in_the_plane_GPa": -3.7, "anions'_mean_tetragonal_shift_along_a_b_c_A": [0.0, 0.0, 0.26], "effective_polar_frequency_per_cm": 227, "ions'_part_of_the_permittivity_33": {"linear": 13.4, "between fields of ±1 MV/cm": 13.4}}}, "monoclinic (P2₁/c)": {"orientation": "It has its long axis (when stress-free) at about 45° to the film's normal, its twofold axis in the film's plane and the normal within its acute angle.", "mean_static_permittivity": {"r²SCAN+rVV10": 36.6, "r²SCAN": 38.6, "PBEsol": 33.7}, "static_permittivity_normal_to_the_film": {"r²SCAN+rVV10": 32.0, "r²SCAN": 31.0, "PBEsol": 29.1}, "static_permittivity's_principal_values": {"r²SCAN+rVV10": [17.3, 28.0, 64.6], "r²SCAN": [17.6, 29.0, 69.1], "PBEsol": [18.3, 28.2, 54.6]}, "mean_optical_permittivity": {"r²SCAN+rVV10": 4.87, "r²SCAN": 4.84, "PBEsol": 5.3}, "gap_eV": {"r²SCAN+rVV10": 4.85, "r²SCAN": 4.85, "PBEsol": 4.29, "HSE06": 5.99}, "lattice_constants_A": {"r²SCAN+rVV10": [5.19, 5.01, 5.482], "r²SCAN": [5.203, 5.021, 5.512], "PBEsol": [5.184, 5.0, 5.475]}, "no_value": {"LDA": "It distorted past our own limits for counting it as that phase. It ended 0.25 Å rms from the pure monoclinic phase, with 0 atoms over 0.7 Å from its sites, and 47% of the way to the tetragonal phase."}, "what_explains_them_in_r²SCAN+rVV10": {"angles_deg": [90.0, 85.5, 90.0], "volume_per_cation_site_A3": 35.53, "density_g_per_cm3": 5.759, "by_element": {"Zr": {"coordination": 6.0, "bond_A": 2.12, "bader_charge_e": 2.69, "mean_born_charge_e": 5.39, "shift_against_O_pm_per_MV_per_cm": 0.55}, "O": {"coordination": 3.1, "bond_A": 2.124, "bader_charge_e": -1.35, "mean_born_charge_e": -2.7}}, "mean_stress_in_the_plane_GPa": 1.4, "effective_polar_frequency_per_cm": 242, "ions'_part_of_the_permittivity_33": {"linear": 14.1, "between fields of ±1 MV/cm": 14.1}}}}, "changes": {"from": "ZrO2, as a (101) film at 0% biaxial strain", "the polar phase's static permittivity normal to the film": {"r²SCAN+rVV10": 0.2, "r²SCAN": 0.2, "PBEsol": 0.1, "LDA": 0.0, "methods_agree_on_the_sign": "too close to tell"}, "the polar phase's e33, in C/m²": {"r²SCAN+rVV10": -0.15, "r²SCAN": -0.13, "PBEsol": -0.15, "LDA": -0.17, "methods_agree_on_the_sign": "yes"}, "the polar phase's d33 with its plane clamped, in pm/V": {"r²SCAN+rVV10": -0.83, "r²SCAN": -0.96, "PBEsol": -0.86, "LDA": -0.78, "methods_agree_on_the_sign": "yes"}, "the tetragonal phase's static permittivity normal to the film, with its fourfold axis at about 45° to the film's normal": {"r²SCAN+rVV10": -1.3, "r²SCAN": -1.8, "PBEsol": -1.2, "LDA": -0.5, "methods_agree_on_the_sign": "yes"}}, "r²SCAN+rVV10_structure_of_the_polar_phase": {"cell_A": [[10.538, 0.0, 0.093], [0.0, 10.021, 0.0], [0.102, 0.0, 10.157]], "fractional_positions": {"Zr": "0.9842 0.9914 0.9998; 0.9842 0.9914 0.4998; 0.0158 0.7595 0.7503; 0.0158 0.7595 0.2503; 0.9842 0.4914 0.9998; 0.9842 0.4914 0.4998; 0.0158 0.2595 0.7503; 0.0158 0.2595 0.2503; 0.7658 0.9906 0.7503; 0.7659 0.9906 0.2503; 0.7342 0.7585 0.9998; 0.7342 0.7585 0.4998; 0.7659 0.4906 0.7503; 0.7659 0.4906 0.2503; 0.7342 0.2585 0.9998; 0.7342 0.2585 0.4998; 0.4842 0.9914 0.9998; 0.4842 0.9914 0.4998; 0.5158 0.7595 0.7503; 0.5158 0.7595 0.2503; 0.4842 0.4914 0.9998; 0.4842 0.4914 0.4998; 0.5158 0.2595 0.7503; 0.5158 0.2595 0.2503; 0.2659 0.9906 0.7503; 0.2659 0.9906 0.2503; 0.2342 0.7585 0.9998; 0.2342 0.7585 0.4998; 0.2659 0.4906 0.7503; 0.2659 0.4906 0.2503; 0.2342 0.2585 0.9998; 0.2342 0.2585 0.4998", "O": "0.8673 0.8550 0.8747; 0.8834 0.8544 0.6246; 0.8673 0.8550 0.3747; 0.8834 0.8544 0.1246; 0.9345 0.5883 0.8166; 0.8149 0.5887 0.5669; 0.9345 0.5883 0.3166; 0.8149 0.5887 0.0669; 0.8673 0.3550 0.8747; 0.8834 0.3544 0.6246; 0.8673 0.3550 0.3747; 0.8834 0.3544 0.1246; 0.9345 0.0883 0.8166; 0.8149 0.0887 0.5669; 0.9345 0.0883 0.3166; 0.8149 0.0887 0.0669; 0.6174 0.8951 0.8747; 0.6334 0.8956 0.6246; 0.6174 0.8950 0.3747; 0.6334 0.8956 0.1246; 0.6844 0.6617 0.8165; 0.5648 0.6614 0.5669; 0.6844 0.6617 0.3165; 0.5648 0.6614 0.0669; 0.6174 0.3951 0.8747; 0.6334 0.3956 0.6246; 0.6174 0.3951 0.3747; 0.6334 0.3956 0.1246; 0.6844 0.1617 0.8165; 0.5648 0.1614 0.5669; 0.6844 0.1617 0.3165; 0.5648 0.1614 0.0669; 0.3673 0.8550 0.8747; 0.3834 0.8544 0.6246; 0.3673 0.8550 0.3747; 0.3834 0.8544 0.1246; 0.4345 0.5883 0.8166; 0.3149 0.5887 0.5669; 0.4345 0.5883 0.3166; 0.3149 0.5887 0.0669; 0.3673 0.3550 0.8747; 0.3834 0.3544 0.6246; 0.3673 0.3550 0.3747; 0.3834 0.3544 0.1246; 0.4345 0.0883 0.8166; 0.3149 0.0887 0.5669; 0.4345 0.0883 0.3166; 0.3149 0.0887 0.0669; 0.1174 0.8951 0.8747; 0.1334 0.8956 0.6246; 0.1174 0.8951 0.3747; 0.1334 0.8956 0.1246; 0.1844 0.6617 0.8165; 0.0648 0.6614 0.5669; 0.1844 0.6617 0.3165; 0.0648 0.6614 0.0669; 0.1174 0.3951 0.8747; 0.1334 0.3956 0.6246; 0.1174 0.3951 0.3747; 0.1334 0.3956 0.1246; 0.1844 0.1617 0.8165; 0.0648 0.1614 0.5669; 0.1844 0.1617 0.3165; 0.0648 0.1614 0.0669"}}, "notes_on_the_results": {"doubts": ["In every method the monoclinic cell lies 38 to 42% of the way from the pure phase to the tetragonal phase, so its permittivity can be far from an undistorted one's."]}, "run_times": ["one phase's search with PET-MAD, and its r²SCAN+rVV10 relaxations in our DFT code, 3 runs (96 atoms): 53 to 91 s each on 4 vCPUs (AMD EPYC).", "one phase's r²SCAN+rVV10 relaxations in our DFT code as a clamped film, with starts and steps from PET-MAD, 3 runs (96 atoms): 139 to 153 s each on 8 vCPUs (AMD EPYC, Intel Xeon).", "r²SCAN+rVV10 relaxations and responses to fields and strains, for 3 phases, in our DFT code (96 atoms): 13,141 s on 16 vCPUs (Intel Xeon).", "the phases relaxed again in r²SCAN, in our DFT code, with steps from PET-MAD (96 atoms): 169 s on 8 vCPUs (AMD EPYC).", "r²SCAN relaxations and responses to fields and strains, for 3 phases, in our DFT code (96 atoms): 5,330 s on 16 vCPUs (Intel Xeon).", "the phases relaxed again in PBEsol, in our DFT code, with steps from PET-MAD (96 atoms): 104 s on 8 vCPUs (Intel Xeon).", "PBEsol relaxations and responses to fields and strains, for 3 phases, in our DFT code (96 atoms): 2,075 s on 16 vCPUs (Intel Xeon).", "the phases relaxed again in LDA, in our DFT code, with steps from PET-MAD (96 atoms): 294 s on 8 vCPUs (Intel Xeon).", "LDA relaxations and responses to fields and strains, for 2 phases, in our DFT code (96 atoms): 1,288 s on 16 vCPUs (Intel Xeon).", "HSE06 single points in our DFT code, with a search for lower electronic states (96 atoms): 500 s on 16 vCPUs (AMD EPYC)."]}